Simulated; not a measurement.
{"material": "amorphous Al₅₇Si₂₃K₂₀ oxide", "nominal_atomic_percent": {"Al": 23.6, "K": 8.28, "O": 58.59, "Si": 9.52}, "how_its_cells_were_made": "The learned potential PET-MAD-S 1.6 cooled 6 melts of about 100 atoms (starting temperature 3900 to 4300 K) at 85 to 95 K/ps, with its pressure corrected to DFT's, to 45% of their starting temperature, and then to 300 K in a few ps. VASP, in r²SCAN+rVV10 without spin, then relaxed each glass's atoms and volume at 0 K. Springs kept the hot anions from pairing. So fast a quench leaves more disorder than a real glass has, and the composition may really crystallise or unmix.", "cell": "Number 5 of 6. One cell's values scatter about the glass's.", "atoms_in_the_cell": {"Al": 24, "K": 8, "O": 60, "Si": 10}, "structure": {"method": "A learned potential's quench, last relaxed in r²SCAN+rVV10 by our DFT code.", "cubic_cell_side_angstrom": 11.218, "positions_angstrom": {"Al": [[3.9, 7.78, 11.11], [2.07, 5.5, 9.96], [9.9, 0.62, 7.84], [9.97, 3.35, 5.91], [1.33, 7.97, 1.86], [0.68, 5.13, 1.86], [8.88, 2.92, 0.54], [3.74, 8.38, 8.64], [1.56, 4.01, 6.94], [7.74, 0.56, 9.54], [9.32, 1.03, 4.78], [4.65, 1.52, 9.8], [5.52, 4.25, 8.94], [2.81, 10.29, 6.1], [10.67, 5.55, 8.17], [6.78, 6.78, 10.81], [7.12, 4.44, 6.37], [8.31, 10.4, 3.5], [10.4, 6.41, 11.21], [0.51, 10.62, 3.79], [1.68, 10.58, 8.88], [8.52, 9.16, 9.11], [4.82, 7.9, 5.78], [6.68, 7.18, 8.23]], "K": [[4.25, 6.18, 2.81], [2.62, 10.86, 1.2], [0.99, 2.29, 10.36], [6.1, 11.08, 6.68], [2.98, 2.52, 3.87], [1.01, 7.3, 5.17], [5.97, 9.81, 0.77], [6.56, 2.9, 3.46]], "O": [[4.43, 2.46, 8.26], [2.92, 8.16, 1.22], [0.21, 0.18, 8.45], [8.09, 10.27, 10.6], [10.03, 6.19, 9.59], [1.33, 10.38, 5.28], [7.69, 0.44, 4.58], [3.01, 6.99, 9.68], [3.08, 4.26, 10.67], [8.39, 1.34, 11.13], [1.34, 6.45, 2.71], [5.59, 4.42, 5.55], [7.08, 3.68, 8.06], [3.4, 0.73, 6.43], [0.84, 0.98, 2.95], [5.45, 3.31, 10.45], [10.13, 5.56, 1.68], [9.72, 4.05, 7.79], [0.93, 3.59, 2.59], [6.16, 7.47, 4.77], [2.97, 4.08, 5.91], [6.34, 5.8, 9.4], [0.92, 9.36, 2.73], [4.14, 9.42, 5.42], [8.18, 11.12, 1.94], [1.33, 9.82, 10.41], [1.76, 2.5, 7.73], [0.22, 4.22, 5.9], [7.21, 8.09, 9.7], [10.35, 2.33, 1.27], [4.49, 5.1, 7.82], [4.3, 9.14, 10.08], [10.27, 6.68, 6.91], [1.21, 5.12, 8.38], [8.52, 10.75, 8.21], [2.98, 0.61, 9.04], [0.82, 5.48, 0.07], [7.74, 6.15, 3.08], [3.76, 1.77, 0.11], [10.17, 8.92, 9.58], [9.92, 1.54, 6.33], [4.42, 3.75, 1.83], [8.81, 7.53, 5.0], [8.26, 6.46, 0.5], [8.81, 1.82, 8.7], [8.14, 8.3, 7.5], [11.17, 7.99, 0.56], [8.04, 3.96, 1.67], [5.37, 7.09, 0.54], [8.77, 3.84, 10.29], [3.8, 6.49, 5.64], [7.64, 8.85, 3.11], [7.55, 6.09, 6.92], [8.34, 3.71, 5.45], [9.97, 10.72, 4.1], [10.08, 2.42, 3.95], [5.17, 7.94, 7.57], [6.05, 0.58, 9.5], [2.56, 9.44, 7.76], [10.42, 10.61, 0.47]], "Si": [[11.15, 2.31, 2.69], [8.48, 5.5, 1.81], [8.8, 7.16, 6.56], [8.88, 11.11, 0.54], [4.22, 5.03, 6.23], [8.57, 3.43, 8.77], [3.12, 1.64, 7.72], [7.54, 7.51, 3.97], [11.06, 9.35, 10.81], [4.16, 3.38, 0.32]]}}, "density": {"method": "The volume that VASP's r²SCAN+rVV10 gave after the learned potential's quench.", "known_error": "It was 4% from the measured density (root mean square) in 45 oxide glasses and dense films.", "g_per_cm3": 2.59}, "thermal_conductivity": {"method": "Calculated by the harmonic theory of Allen and Feldman, in r²SCAN+rVV10 without spin, by our plane-wave PAW DFT code. That relaxed the cell's atoms again at its volume, to 0.003 eV/Å, and found its force constants by perturbation theory, at 500 eV and Γ. They were interpolated to 4×4×4 wavevectors, with the long-ranged forces of the Born charges. A mode's diffusivity sums its couplings to the others by the heat flux, and we gave that sum's delta function a Gaussian's standard deviation of 1.3 meV, which is four spacings of the lower half of the modes. The modes have Bose–Einstein statistics, and the structure is frozen at every temperature. Anharmonicity, the long free paths of sound waves, any electrons' heat and a film's interfaces are left out.", "known_error": "It usually reads low, and it failed its check on films. For about 55 bulk oxide glasses at room temperature, it gave a median 0.8 of the measured value, and 0.65 to 1.1 for eight in ten. About a quarter of those were measured as diffusivities, which we multiplied by our own heat capacities. For 19 oxide and nitride films the median was 0.8 too, but that range was 0.5 to 1.6, and it predicted the changes between one laboratory's films no better than assuming none. In–Zn and In–Ga–Zn oxides read 0.45 to 0.75, and no oxide of Hf or Zr could be checked. Other temperatures are nearly unchecked, and the cold values can be much lower still, as Si₃N₄'s was at 100 K.", "at_300_k_w_per_m_k": 0.881, "along_x_y_and_z_at_300_k_w_per_m_k": [0.884, 0.975, 0.784], "by_temperature_w_per_m_k": {"100 K": 0.431, "150 K": 0.606, "200 K": 0.729, "250 K": 0.816, "300 K": 0.881, "400 K": 0.966, "500 K": 1.02, "600 K": 1.05}}, "dielectric_response": {"method": "Perturbation theory in r²SCAN+rVV10 by our DFT code, on a shifted 2×2×2 mesh, with the ions' part from the harmonic modes at Γ. One soft mode can dominate that part in a cell.", "known_error": "These weren't themselves checked against measurements. In 356 oxide cells both constants were a median 2% above those of a method in VASP, whose static constant erred by about 25% against measured oxides. That one was 1.6 to 1.8 times too high for five of nine films with much La or Zr, and only 0.4 to 0.6 of the four highest measured constants, those of Nb₂O₅, SrTa₂O₆, LaLuO₃ and a bismuth borate.", "electronic_dielectric_constant": 2.41, "static_dielectric_constant": 6.97, "mean_born_charges_e": {"Al": 2.58, "K": 1.19, "O": -1.69, "Si": 2.99}}, "run_times": ["r²SCAN+rVV10 relaxation, perturbation theory with a field and Allen–Feldman sums in our DFT code (102 atoms): 534 s on 16 vCPUs (AMD EPYC)."]}